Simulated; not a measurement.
{"formula": "C5H5ClN2", "space_group": "P2_1/c", "property": "Bader charges", "method": {"name": "r²SCAN+rVV10, with Bader's analysis of the density", "program": "our DFT code", "known_error": "In our tests on over 100 crystals, our DFT code's and VASP's mean charges of an element differed by 0.01 e in the median, and by about 0.3 e at most, in perchlorates, where our DFT code's match a calculation with all the electrons."}, "notes": ["Sites are numbered by element in the order of the structure's list, and are given only where an element's atoms differ by 0.05 e or more.", "A Bader charge is not an oxidation state: in a salt it's usually smaller, and in an alloy it also counts how the atoms share the space.", "Our own script averages the atoms' charges, and gives any maximum of the density on a bond between two like atoms of a non-metal or metalloid to those atoms.", "The remaining notes are on the crystal's structure and ground state.", "In a crystal of molecules, the gap in r²SCAN+rVV10 was typically 35 to 45% narrower than by G₀W₀ in our tests."], "values": {"mean_charges_e": {"C": 0.34, "H": 0.24, "N": -1.31, "Cl": -0.25}, "charges_of_unlike_sites_e": {"C1": 1.07, "C2": 0.58, "C3": -0.02, "C4": 0.04, "C5": 0.0, "H1": 0.49, "H2": 0.44, "H3": 0.08, "H4": 0.08, "H5": 0.1}, "mean_basin_volumes_Å3": {"C": 9.2, "H": 4.7, "N": 16.1, "Cl": 27.6}}, "structure": {"cell": {"a": 13.205, "b": 5.743, "c": 7.011, "beta": 103.87}, "sites": [["C", "4e", 0.1489, 0.1459, 0.469], ["C", "4e", 0.2208, 0.7046, 0.0973], ["C", "4e", 0.2466, 0.2219, 0.4447], ["C", "4e", 0.3187, 0.6403, 0.0772], ["C", "4e", 0.332, 0.0789, 0.5009], ["H", "4e", -0.0067, 0.2164, 0.4306], ["H", "4e", 0.065, 0.0747, 0.8376], ["H", "4e", 0.2081, 0.6261, 0.6567], ["H", "4e", 0.2545, 0.1071, 0.8851], ["H", "4e", 0.4078, 0.1348, 0.4851], ["N", "4e", 0.0638, 0.2146, 0.9239], ["N", "4e", 0.1375, 0.5651, 0.0456], ["Cl", "4e", 0.4228, 0.6676, 0.6387]], "relaxed_in": "r²SCAN+rVV10", "starting_structure": "a measured one from the Crystallography Open Database"}, "ground_state": {"method": "r²SCAN+rVV10", "program": "our DFT code", "energy_above_hull_meV_per_atom": 272, "magnetic_order": "none"}, "run_times": {"this_property": ["Our DFT code, r²SCAN+rVV10 single point with Bader charges (52 atoms, 105 k-points): 24 s on 16 vCPUs (AMD EPYC)."]}}